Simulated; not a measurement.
{"step": "Co(Me-amd)2* + H* → Co(Me-amd)* + HMe-amd*", "covered_by": "H*, 16 in the cell, or 10.2 a nm²", "abbreviations": {"HMe-amd": "N,N'-dimethylacetamidine, C4H10N2", "Me-amd": "N,N'-dimethylacetamidinate, C4H9N2"}, "face": "CoSi(100)", "about": "Part of a network of reactions for the thermal atomic layer deposition of CoSi on itself. The slab was cut from the crystal at rev-vdW-DF2's lattice (a = 4.419 Å), and is 7.5 Å thick, with its lowest 50% of atoms held and Co and Si outermost. In rev-vdW-DF2 it had the lowest surface energy, by only 1 to 3%, of 29 endings of 6 low-index faces that aren't polar, each in its smallest cell, at chemical potentials midway between those of the film's equilibria with its two neighbouring solids. In rev-vdW-DF2's tests of this slab with Cl, CO and an adatom, a finer k-mesh than the energies' moved an energy of adsorption by up to 0.008 eV (0.5%), a wider cell (where the site was the same) by 0.005 eV (0.3%), and more held layers by 0.01 eV (0.7%), where the percentages are of those energies' mean size. The clean slab has no moment in rev-vdW-DF2, but r²SCAN+rVV10 has a magnetic state that is 20 meV an atom lower, which isn't used.", "method": "Plane-wave PAW DFT in our DFT code. rev-vdW-DF2 made the structures and vibrations, from starts that learned potentials proposed, and r²SCAN+rVV10, optB88-vdW and RPBE are single points on those structures. optB88-vdW is close kin to rev-vdW-DF2, so their agreement shows little. RPBE has no dispersion, so it binds large fragments too weakly, to the slab and to each other. A star marks what is adsorbed. Energies are electronic, with no zero-point energy unless they say so. PET-MAD ran with D3 dispersion. The slab is Co64Si64, with its lowest 64 atoms held, in a cell of 1.56 nm² by 25 Å, with a dipole correction. Its k-mesh is 2×2 shifted for structures and 2×2 shifted for energies, which are extrapolated from a Gaussian smearing of 0.2 eV. Each energy had a search for lower electronic states. rev-vdW-DF2's also tested for a magnet, and the other methods have spin only where it found one. In a bond or a structure the slab's atoms are marked (s) and the layer's (l), and z is from the slab's highest atom under the layer alone. Atoms count as bonded within 1.22 times the sum of their covalent radii plus 0.1 Å, and hollows of different stacking aren't told apart. Wavenumbers are with the slab held still, so by the reduced mass the stretch of a bond to one of its atoms is too low, by up to about half where that atom is much the lighter. The layer is held still too, so the stretch of a heavy atom's bond to one of its light atoms can be several times too low. The layer's copies are spectators, and whatever the equation names is added to them. Every structure has that same count, which stay whole on the slab but are arranged anew, and its energy is taken against the layer alone, as its own search arranged it, which needn't be the lowest way. What is added can squeeze the spectators into the rest of a small cell, which can cost more than on a wide face at this coverage. Only a metal atom that is added, bare or in a complex, may bond to spectators, and not if one of its ligands is their like. Any other bond to one counts as another species, and so as another step. Whether such a layer would form, or last at a process's temperature, isn't tested here. Each reactant and product is at its lowest found, in a cell of its own with the whole layer. But Co(Me-amd)2* was sought by landing the free molecule, so a lower form may lie behind a barrier. A path may pass through such a form, and the values still count from the given one.", "the_layer_alone_in_rev-vdW-DF2": {"copies_by_their_bonds": {"H to 1 Co": 8, "H to 1 Co and 1 Si": 8}}, "search": "The learned potential PET-MAD began 64 scans, tried tops in 96 further arrangements of the spectators, and refined the lowest. A further search put DFT's top on the clean face among the spectators. DFT tried only the lowest few paths, and a lower one may exist. Moves between sites, of the spectators too, are taken to be faster than the step.", "known_errors": ["Against 15 barriers of small molecules on Ru, Rh, Ir and NiAl, derived from measurements (three are those of functionals that match molecular beams, one of them RPBE), the mean absolute error was 0.41 eV (46% of the mean size) in rev-vdW-DF2, 0.50 (55%) in r²SCAN+rVV10, 0.35 (39%) in optB88-vdW and 0.16 (18%) in RPBE. On average rev-vdW-DF2 put the 7 from the gas 0.56 eV (77%) too low, the 5 splittings on the surface 0.29 eV (31%) too low and the 3 recombinations 0.28 eV (22%) too high. In rev-vdW-DF2, 29 differences between them of over 0.2 eV (0.87 on average) were 58% off, and 86% had the right sign. So rev-vdW-DF2 missed our pass mark (0.2 eV and 25%, with differences under 50% off and 85% right in sign). RPBE met it. Trends between faces are barely tested. No measured case had a halogen, a precursor or a large ligand, or was on Mo or a silicide.", "In all 26 whole reactions that were checked against tabulated enthalpies (of metal halides, carbonyls and RuO₄), all four methods put the way from the gaseous precursor to the film too far uphill, by a mean 1.6 to 1.9 eV a molecule (47% to 57% of the mean size). Their spread doesn't show this error, and how it's shared among the steps is unknown.", "That check is of clean faces. Among spectators only two values were checked, water's binding among O on Ru and CO's barrier to burning among O on Rh (with 0.44 of a layer, against the measured 0.5), and the mean absolute error was 0.18 eV (20% of the mean size) in rev-vdW-DF2, 0.33 (37%) in r²SCAN+rVV10, 0.18 (21%) in optB88-vdW and 0.27 (30%) in RPBE. These are too few for a pass.", "A lower arrangement may exist. A fragment that is no step's reactant has seldom had such a start.", "Of 161 random states and tops on covered faces, a search twice as long from another seed found one lower by over 0.1 eV for 29 (18%), by 1.12 eV at most, and only a higher one for 25. It found one for 1 of the 2 that had none.", "In 14 random cases with no spin in the narrower cells, VASP's r²SCAN+rVV10 gave the saddles' heights over their two ends within 0.008 eV of this program's on average (1.0% of their mean size), and 0.04 eV at worst."], "outcome": "The top is a saddle that was converged on DFT's forces, with a negative curvature along its mode. DFT relaxations from its two sides gave the structures before and after it. Those could stop at 0.05 eV/Å, so either may be a shelf and no true minimum. It's the highest point of a path of several stages, not all of which DFT followed.", "top_above_the_reactants_eV": {"covered": {"rev-vdW-DF2": 1.66, "r²SCAN+rVV10": 1.77, "optB88-vdW": 1.72, "RPBE": 1.53, "range": "0.24 eV, 14% of their mean size (0.11 eV without RPBE)"}, "clean": {"rev-vdW-DF2": 1.28, "r²SCAN+rVV10": 1.33, "optB88-vdW": 1.32, "RPBE": 1.24}}, "rise_of_the_top_from_the_clean_face_eV": {"rev-vdW-DF2": 1.83, "r²SCAN+rVV10": 1.97, "optB88-vdW": 1.98, "RPBE": 2.26, "range": "0.43 eV, 21% of their mean size (0.15 eV without RPBE)", "signs": "agree"}, "rates": {"about": "By transition-state theory, at kT/h over the highest in free energy of the top and the two sides, with no tunnelling, diffusion or count of equivalent paths. Where two fragments meet, a constant is per site, and is to be multiplied by both coverages. The adsorbate's atoms vibrate harmonically on a rigid slab, with imaginary modes and those under 50 cm⁻¹ raised to that, which understates the entropy of what is loosely bound. They leave out the layer's own vibrations and the entropy of its arrangements. The products apart have no energy here, so no rise to them is counted.", "°C": [200, 300, 400], "forward": {"rev-vdW-DF2_zero_point_change_to_the_top_eV": -0.05, "rev-vdW-DF2_prefactor_over_the_top_at_300_°C_per_s": "4.8e+13", "log10_rate_constant_per_s": {"rev-vdW-DF2": [-3.6, -0.5, 1.6], "r²SCAN+rVV10": [-4.7, -1.5, 0.8], "optB88-vdW": [-4.1, -1.0, 1.2], "RPBE": [-2.1, 0.7, 2.7], "range": [2.6, 2.2, 1.9], "range_without_RPBE": [1.1, 1.0, 0.8]}}}, "in_rev-vdW-DF2": {"apart": {"Co(Me-amd)2*": "Co to 2 Co and 2 Si; N to 1 Co (×2); N to 1 Si", "H*": "H to 1 Co"}, "along_the_path": {"before": {"eV_against_the_top_on_the_structures_mesh": -1.48, "parting_Co1–N27_Å": 1.95, "forming_N27–H32_Å": 2.47, "bonded": "Co to 2 Co and 2 Si; N to 1 Co (×2); N to 1 Si; H to 2 Co"}, "top": {"eV_against_the_top_on_the_structures_mesh": 0.0, "parting_Co1–N27_Å": 2.9, "forming_N27–H32_Å": 1.34, "bonded": "Co to 3 Co and 2 Si; N to 1 Co (×2); N to 1 Si; H to 1 Co"}, "after": {"eV_against_the_top_on_the_structures_mesh": -0.18, "parting_Co1–N27_Å": 3.11, "forming_N27–H32_Å": 1.05, "bonded": "Co to 3 Co and 2 Si; N to 1 Co (×2); N to 1 Si"}}, "at_the_top": {"bonds_to_the_slab_Å": {"Co1–Si(s)": [2.2, 2.21], "Co1–Co(s)": [2.63, 2.63, 2.68], "N6–Co(s)": [1.95], "N21–Si(s)": [1.91], "N27–Co(s)": [2.02], "H32–Co(s)": [1.61]}, "own_bonds_Å": {"Co1–N6": 2.12, "C2–N6": 1.47, "N6–C7": 1.41, "C7–C8": 1.5, "Co1–N12": 1.97, "C7–N12": 1.3, "N12–C13": 1.45, "C17–N21": 1.47, "N21–C22": 1.33, "C22–C23": 1.5, "C22–N27": 1.35, "N27–C28": 1.47, "N27–H32": 1.34}, "bader_charge_e": -0.6, "bader_charges_e": {"Co1": 0.16, "C2": 0.32, "N6": -1.03, "C7": 0.97, "C8": -0.0, "N12": -1.16, "C13": 0.33, "C17": 0.32, "N21": -1.34, "C22": 0.99, "C23": 0.02, "N27": -1.07, "C28": 0.32}, "work_function_eV": {"the_layer_alone": 4.95, "with_it": 3.21}, "moment_of_the_cell_μB": 1.09, "wavenumbers_cm-1": "1074i 56 69 76 84 91 94 102 108 109 119 133 164 181 184 189 227 231 237 245 250 256 267 296 318 331 340 364 379 426 506 521 543 555 600 625 783 790 814 924 956 987 1003 1020 1023 1068 1076 1082 1092 1111 1112 1115 1134 1141 1158 1256 1340 1345 1368 1372 1376 1382 1406 1409 1412 1418 1424 1429 1433 1435 1436 1441 1447 1448 1458 1510 1529 1600 2863 2886 2916 2923 2932 2933 2948 2967 2986 2997 2999 3010 3011 3031 3040 3042 3044 3082", "to_the_nearest_spectators_Å": ["H20–H(l) 2.00", "H14–H(l) 2.05", "H20–H(l) 2.31"], "structure_Å": "Co1 0.00 0.00 1.13; C2 0.03 -2.80 2.84; H3 0.88 -3.22 2.30; H4 0.40 -2.30 3.77; H5 -0.63 -3.63 3.14; N6 -0.66 -1.83 1.98; C7 -1.59 -1.06 2.70; C8 -2.70 -1.68 3.50; H9 -2.89 -2.70 3.13; H10 -2.44 -1.74 4.57; H11 -3.62 -1.09 3.40; N12 -1.33 0.21 2.57; C13 -2.13 1.26 3.15; H14 -2.89 1.60 2.41; H15 -1.49 2.12 3.39; H16 -2.66 0.94 4.06; C17 3.46 -2.61 2.75; H18 2.74 -2.88 3.54; H19 4.46 -2.46 3.19; H20 3.52 -3.46 2.05; N21 3.02 -1.43 2.01; C22 2.83 -0.29 2.67; C23 2.88 -0.22 4.17; H24 2.06 0.41 4.55; H25 2.82 -1.21 4.63; H26 3.83 0.25 4.50; N27 2.64 0.85 1.97; C28 2.48 2.12 2.69; H29 3.28 2.28 3.43; H30 2.51 2.93 1.95; H31 1.50 2.16 3.19; H32 3.52 0.90 0.96; Co(s) -1.60 0.23 -0.95; Si(s) 0.61 -0.78 -0.84; Si(s) 0.00 1.89 0.01; Co(s) 2.23 0.80 0.00; Co(s) -0.95 -2.28 0.10; Si(s) 3.18 -1.39 0.11; H(l) 2.14 -4.69 1.28; H(l) -4.56 1.07 1.35; H(l) 5.62 -3.33 1.11"}}, "notes": ["Some of the clean face's values are from a cell of another width.", "The two faces' tops are bound in unlike ways, so their difference includes a change of path."], "doubts": ["Some of these results are doubtful; see the notes after them."], "notes_on_the_results": {"doubts": ["Co(Me-amd)2* on the clean face has a moment, but r²SCAN+rVV10 would make the whole slab a magnet. So that method ran without spin, and its energy includes rev-vdW-DF2's change with spin, of -0.06 eV.", "The top has a moment, but r²SCAN+rVV10 would make the whole slab a magnet. So that method ran without spin, and its energy includes rev-vdW-DF2's change with spin, of -0.03 eV.", "The clean face's top has a moment, but r²SCAN+rVV10 would make the whole slab a magnet. So that method ran without spin, and its energy includes rev-vdW-DF2's change with spin, of -0.04 eV."]}, "run_times": ["a search for a fragment's layers with the learned potential PET-MAD (165 atoms): 6,448 s on 16 vCPUs (Intel Xeon).", "anneals by molecular dynamics, and relaxations with a learned potential, and not DFT (144 atoms): 47 s on one shared H100.", "relaxations with a learned potential, and not DFT (144 atoms): 1 s on one shared H100.", "rev-vdW-DF2 relaxation of a slab in our DFT code, 4 runs (144 atoms): 123 to 362 s each on 16 vCPUs (AMD EPYC, Intel Xeon).", "rev-vdW-DF2 single point on a slab in our DFT code, with a search for lower electronic states, 5 runs (144 to 176 atoms): 69 to 3,950 s each on 16 vCPUs (AMD EPYC, Intel Xeon).", "a search for a fragment's poses with the learned potential PET-MAD (159 atoms): 3,220 s on 16 vCPUs (AMD EPYC).", "a search for a step's saddles with the learned potential PET-MAD, 3 runs (160 to 176 atoms): 1,070 to 8,717 s each on 16 vCPUs (AMD EPYC, Intel Xeon).", "a search for a fragment's poses among spectators with the learned potential PET-MAD (175 atoms): 2,080 s on 16 vCPUs (AMD EPYC).", "rev-vdW-DF2 search for a saddle and its ends in our DFT code, with the learned potential PET-MAD choosing the steps (176 atoms): 20,199 s on 16 vCPUs (Intel Xeon).", "r²SCAN+rVV10 single point on a slab in our DFT code, with a search for lower electronic states, 2 runs (144 to 176 atoms): 339 to 407 s each on 16 vCPUs (Intel Xeon).", "optB88-vdW single point on a slab in our DFT code, with a search for lower electronic states, 2 runs (144 to 176 atoms): 48 to 2,843 s each on 16 vCPUs (AMD EPYC, Intel Xeon).", "RPBE single point on a slab in our DFT code, with a search for lower electronic states, 2 runs (144 to 176 atoms): 45 to 1,412 s each on 16 vCPUs (AMD EPYC, Intel Xeon).", "rev-vdW-DF2 force constants of an adsorbate by finite differences in our DFT code, 6 runs (176 atoms): 2,510 to 5,467 s each on 16 vCPUs (Intel Xeon)."]}